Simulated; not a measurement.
{"material": "amorphous SiO₂/largely crystalline HfO₂ with an oxide layer of 50% Li and 50% Mg", "family": "dipole layers between amorphous silica and largely crystalline hafnia", "design": {"dopant": "Li", "codopant": "Mg", "share": 50}, "added_cations_1e14_per_cm2": {"Li": 3.63, "Mg": 3.63}, "method": "Learned potentials made this structure. NEP89 quenched the two films, and PET-MAD relaxed them, and then, with every mass set to 25 u, melted the middle of the stack at 5000 K, held it at 3200 K for 4.5 ps, cooled it to 1400 K in 9 ps and then to 100 K, and relaxed it. r²SCAN at 500 eV (PAW, Γ point, dipole correction) then relaxed it for up to 12 steps, towards 0.12 eV/Å. Atoms tagged 0 stayed where the potentials put them, and those tagged 2 moved as one body. The undoped stacks' and crystalline oxides' values were calculated beforehand in the DFT code, with the same PAW files. A threshold shift is the vacuum step of a blank, which is the same stack with a layer of HfO₂, less this stack's.", "check_against_measurements": "This method missed its check: for six elements, differences between mean shifts were 0.32 V off, where 0.25 was allowed and predicting no change gives 0.44. That supports a large change's direction, and not its size. The other quantities are unchecked. No measured shift was compared for Li.", "limits": "There is no silicon channel, gate metal or fixed charge, and the layer was put at the interface by hand. The potentials have no explicit long-range electrostatics. PET-MAD's energies favour large dipoles more than r²SCAN's do, so it probably exaggerates differences between layers. The slab's free faces can set its gap. The melt's height is fixed by an assumed volume for each oxide, which the added thickness mostly repeats.", "note": "This is one small glass. Its step scatters from glass to glass by 0.6 to 1.2 V, depending on the layer, so only the mean of many is a prediction. A state's shares are as the DFT code divides it among the atoms, and another division would give other shares.", "zero_of_the_shifts": "The blank only adds HfO₂ to HfO₂, which should shift nothing, yet its vacuum step lies 0.26 ± 0.05 V from that of the stack with no layer, for an unknown cause. So the zero of these shifts is unsure by about that much, and those from the blank were mostly more negative than the measured ones.", "threshold_shift_of_all_cells_V": {"mean": -0.678, "standard_error": 0.085, "cells": 128, "mean_from_the_stack_with_no_layer": -0.414}, "r2SCAN": {"vacuum_step_hafnia_less_silica_eV": -0.72, "slab_gap_eV": 4.171, "highest_filled_state_shares": {"O": 0.94, "Si": 0.01, "Hf": 0.04, "Li": 0.01, "Mg": 0.0}, "lowest_empty_state_shares": {"O": 0.4, "Si": 0.0, "Hf": 0.6, "Li": 0.0, "Mg": 0.0}, "threshold_shift_V": -0.898, "largest_force_left_eV_per_angstrom": 0.083, "dopants": {"Li": {"effective_coordination_number": 2.9, "oxygen_bond_angstrom": 1.986, "share_of_its_oxygens_on_Si": 0.82, "share_of_its_oxygens_on_Hf": 0.55}, "Mg": {"effective_coordination_number": 4.39, "oxygen_bond_angstrom": 2.023, "share_of_its_oxygens_on_Si": 0.5, "share_of_its_oxygens_on_Hf": 0.56}}, "Si_O_Si_bridges": 40, "oxygens_on_one_Si": 16, "O_O_bonds": 0}, "structure_from_the_learned_potentials": {"cell_angstrom": [10.5, 10.5, 28.0], "elements": "O O O O O O Si Si O Si Si O Si Si O O O Si O O O O O Si O Si O O O O O O Si O O Si Si Si O Si O O O O Si O O O Si O O Si Si Si O Si O O O Si O Si O O O Si O O O Si O O O Hf O Hf O O Hf O O O O O Hf Hf O O O O O O Hf O Hf O O O O Hf O O O O O O Hf Hf Hf Hf O O Hf O O O Hf Hf O O O Hf O O O Hf Hf Hf O Hf O O O Hf Hf O O Hf O O O O O Hf Li Mg O O Mg O Mg O Mg Li O Li Li O", "tags": "01001011010111000000111110000110010111011001010100001110001000111111111121122112221212221211211211112221111212112222212221212222212112111211211111111111111111", "positions_angstrom": [[6.141, 8.973, 7.533], [10.147, 2.877, 11.993], [9.391, 1.949, 9.293], [10.166, 5.298, 6.487], [0.824, 8.176, 10.354], [6.963, 2.756, 8.646], [8.322, 3.222, 9.395], [2.487, 9.13, 14.205], [1.742, 6.793, 5.715], [5.246, 9.344, 10.624], [8.683, 5.002, 7.093], [9.207, 10.237, 11.309], [8.527, 3.001, 12.298], [4.178, 7.309, 12.583], [5.403, 3.307, 6.688], [3.148, 7.397, 7.892], [1.824, 9.548, 8.216], [3.17, 6.574, 6.487], [3.683, 3.306, 8.666], [4.172, 9.455, 9.282], [5.901, 0.208, 11.192], [7.746, 1.582, 12.474], [8.838, 7.635, 10.451], [3.36, 3.17, 10.275], [6.342, 8.274, 10.168], [0.199, 6.823, 6.237], [8.494, 9.266, 6.809], [4.538, 7.1, 5.759], [6.724, 8.22, 5.238], [0.011, 3.781, 15.208], [3.25, 1.707, 10.921], [7.877, 6.436, 6.872], [0.592, 8.653, 8.803], [1.916, 3.885, 10.658], [10.077, 9.801, 9.286], [9.021, 0.404, 9.796], [9.899, 8.659, 11.16], [5.76, 6.404, 15.329], [7.638, 0.006, 9.047], [7.349, 7.29, 10.994], [4.278, 6.403, 11.219], [3.407, 5.007, 6.739], [8.854, 4.558, 8.666], [0.478, 5.401, 12.314], [5.357, 8.448, 6.176], [8.068, 3.927, 13.474], [4.016, 9.436, 6.518], [1.532, 4.972, 17.304], [8.147, 7.855, 6.027], [7.968, 3.675, 6.408], [6.979, 1.038, 6.7], [7.304, 10.127, 7.521], [1.588, 3.873, 14.798], [5.253, 5.407, 10.284], [5.17, 1.505, 13.433], [4.506, 4.257, 7.654], [0.11, 7.644, 7.639], [5.345, 5.358, 8.568], [7.359, 7.538, 12.561], [3.329, 9.028, 7.966], [9.567, 7.525, 5.259], [6.842, 2.643, 7.036], [7.955, 3.552, 10.887], [6.84, 9.999, 13.743], [4.523, 8.793, 11.978], [6.4, 0.692, 12.721], [4.69, 3.981, 10.84], [2.684, 7.748, 13.189], [6.767, 5.818, 10.652], [0.945, 3.897, 11.986], [10.141, 8.394, 12.726], [2.11, 10.454, 13.381], [10.304, 3.605, 22.76], [0.68, 6.763, 13.797], [10.022, 7.584, 17.845], [10.302, 10.295, 21.235], [5.053, 9.177, 20.948], [6.857, 2.497, 18.952], [6.619, 9.344, 17.534], [5.052, 6.455, 20.748], [5.053, 3.925, 20.938], [6.801, 3.606, 22.758], [10.36, 10.452, 19.059], [8.552, 9.18, 20.942], [4.973, 1.639, 18.607], [6.802, 5.044, 21.229], [10.305, 6.411, 22.7], [10.3, 1.162, 22.712], [8.652, 5.07, 17.07], [1.552, 9.175, 20.943], [3.384, 5.63, 19.042], [5.1, 3.169, 17.198], [1.552, 7.703, 22.332], [3.307, 0.066, 19.056], [8.142, 8.405, 14.188], [8.554, 3.93, 20.946], [6.707, 0.001, 19.13], [3.733, 9.382, 15.209], [8.22, 2.39, 16.846], [8.59, 1.294, 18.538], [5.06, 1.204, 20.751], [8.553, 6.458, 20.746], [3.3, 8.851, 22.762], [6.714, 7.776, 15.599], [1.52, 0.196, 16.972], [4.758, 8.436, 18.064], [5.14, 6.57, 18.604], [1.553, 2.456, 22.337], [8.624, 6.375, 18.588], [5.052, 7.704, 22.335], [9.372, 6.714, 14.622], [1.908, 5.467, 14.623], [10.305, 5.042, 21.229], [3.303, 6.409, 22.704], [1.557, 6.452, 20.746], [10.301, 8.853, 22.759], [3.302, 10.29, 21.234], [3.29, 9.553, 17.244], [6.802, 6.412, 22.703], [6.803, 8.854, 22.761], [8.554, 1.21, 20.751], [1.487, 1.365, 18.677], [1.554, 3.923, 20.942], [7.067, 7.675, 18.519], [3.304, 3.603, 22.759], [3.304, 5.041, 21.229], [8.552, 7.708, 22.331], [5.054, 2.458, 22.333], [3.305, 1.161, 22.703], [6.958, 3.792, 17.348], [1.549, 1.203, 20.754], [10.279, 5.325, 19.196], [3.108, 2.565, 18.654], [6.803, 10.296, 21.236], [10.457, 9.31, 16.89], [8.506, 10.087, 17.349], [6.734, 5.212, 18.969], [8.553, 2.457, 22.338], [5.151, 0.288, 17.006], [4.817, 6.14, 16.641], [6.807, 1.163, 22.711], [10.343, 2.463, 18.45], [6.633, 5.023, 15.323], [1.457, 6.402, 18.55], [5.145, 0.258, 14.971], [3.183, 1.6, 12.972], [1.242, 8.492, 15.056], [4.97, 6.673, 13.872], [3.267, 3.982, 17.212], [1.986, 8.147, 17.698], [10.34, 3.948, 17.194], [9.467, 9.552, 15.141], [8.771, 4.871, 14.973], [0.118, 10.187, 13.695], [2.628, 3.018, 15.64], [6.279, 3.633, 13.962], [2.637, 0.234, 10.074], [1.873, 3.248, 13.207]]}, "structure_after_r2SCAN": {"cell_angstrom": [10.5, 10.5, 28.0], "elements": "O O O O O O Si Si O Si Si O Si Si O O O Si O O O O O Si O Si O O O O O O Si O O Si Si Si O Si O O O O Si O O O Si O O Si Si Si O Si O O O Si O Si O O O Si O O O Si O O O Hf O Hf O O Hf O O O O O Hf Hf O O O O O O Hf O Hf O O O O Hf O O O O O O Hf Hf Hf Hf O O Hf O O O Hf Hf O O O Hf O O O Hf Hf Hf O Hf O O O Hf Hf O O Hf O O O O O Hf Li Mg O O Mg O Mg O Mg Li O Li Li O", "tags": "01001011010111000000111110000110010111011001010100001110001000111111111121122112221212221211211211112221111212112222212221212222212112111211211111111111111111", "positions_angstrom": [[6.141, 8.973, 7.533], [10.148, 2.893, 11.923], [9.391, 1.949, 9.293], [10.166, 5.298, 6.487], [0.815, 8.156, 10.343], [6.963, 2.756, 8.646], [8.322, 3.222, 9.386], [2.428, 9.22, 13.98], [1.742, 6.793, 5.715], [5.245, 9.395, 10.558], [8.683, 5.002, 7.093], [9.206, 10.237, 11.296], [8.536, 3.003, 12.246], [4.11, 7.378, 12.452], [5.403, 3.307, 6.688], [3.148, 7.397, 7.892], [1.824, 9.548, 8.216], [3.17, 6.574, 6.487], [3.683, 3.306, 8.666], [4.172, 9.455, 9.282], [5.891, 0.264, 11.127], [7.789, 1.564, 12.374], [8.816, 7.63, 10.374], [3.335, 3.173, 10.267], [6.336, 8.308, 10.135], [0.199, 6.823, 6.237], [8.494, 9.266, 6.809], [4.538, 7.1, 5.759], [6.724, 8.22, 5.238], [0.025, 3.982, 15.061], [3.239, 1.758, 11.006], [7.877, 6.436, 6.872], [0.592, 8.653, 8.803], [1.876, 3.909, 10.558], [10.077, 9.801, 9.286], [9.023, 0.411, 9.785], [9.874, 8.652, 11.084], [5.715, 6.475, 15.153], [7.638, 0.006, 9.047], [7.329, 7.309, 10.94], [4.22, 6.478, 11.096], [3.407, 5.007, 6.739], [8.854, 4.558, 8.666], [0.41, 5.447, 12.212], [5.357, 8.448, 6.176], [8.058, 3.887, 13.436], [4.016, 9.436, 6.518], [1.533, 5.147, 17.051], [8.147, 7.855, 6.027], [7.968, 3.675, 6.408], [6.979, 1.038, 6.7], [7.304, 10.127, 7.521], [1.602, 4.021, 14.67], [5.217, 5.431, 10.261], [5.225, 1.644, 13.361], [4.506, 4.257, 7.654], [0.11, 7.644, 7.639], [5.345, 5.358, 8.568], [7.355, 7.587, 12.5], [3.329, 9.028, 7.966], [9.567, 7.525, 5.259], [6.842, 2.643, 7.036], [7.937, 3.584, 10.863], [6.772, 10.055, 13.674], [4.479, 8.874, 11.902], [6.4, 0.753, 12.638], [4.639, 4.028, 10.85], [2.602, 7.822, 12.998], [6.724, 5.839, 10.658], [0.911, 3.953, 11.88], [10.115, 8.407, 12.649], [2.084, 10.511, 13.057], [10.271, 3.747, 22.504], [0.651, 6.809, 13.695], [9.981, 7.707, 17.592], [10.269, 10.437, 20.978], [5.02, 9.319, 20.691], [6.833, 2.634, 18.732], [6.574, 9.465, 17.309], [5.019, 6.597, 20.492], [5.02, 4.067, 20.682], [6.767, 3.748, 22.501], [10.346, 10.579, 18.779], [8.519, 9.322, 20.685], [4.944, 1.762, 18.363], [6.769, 5.186, 20.972], [10.272, 6.553, 22.443], [10.267, 1.304, 22.455], [8.603, 5.186, 16.868], [1.518, 9.317, 20.686], [3.346, 5.765, 18.807], [5.073, 3.268, 16.956], [1.518, 7.845, 22.075], [3.283, 0.208, 18.794], [8.146, 8.479, 14.09], [8.52, 4.072, 20.689], [6.654, 0.147, 18.877], [3.68, 9.537, 14.947], [8.163, 2.495, 16.598], [8.552, 1.423, 18.275], [5.027, 1.346, 20.494], [8.519, 6.599, 20.489], [3.266, 8.993, 22.505], [6.677, 7.831, 15.455], [1.506, 0.364, 16.712], [4.706, 8.544, 17.778], [5.111, 6.711, 18.384], [1.519, 2.598, 22.08], [8.581, 6.522, 18.35], [5.019, 7.846, 22.078], [9.352, 6.803, 14.544], [1.999, 5.588, 14.447], [10.271, 5.184, 20.972], [3.27, 6.55, 22.447], [1.524, 6.594, 20.489], [10.268, 8.994, 22.502], [3.269, 10.431, 20.977], [3.25, 9.7, 16.992], [6.768, 6.554, 22.446], [6.77, 8.995, 22.504], [8.52, 1.352, 20.494], [1.47, 1.526, 18.421], [1.521, 4.065, 20.685], [7.016, 7.819, 18.33], [3.27, 3.744, 22.502], [3.27, 5.183, 20.972], [8.518, 7.849, 22.074], [5.021, 2.6, 22.076], [3.272, 1.302, 22.446], [6.919, 3.907, 17.134], [1.515, 1.345, 20.497], [10.252, 5.46, 18.929], [3.083, 2.722, 18.438], [6.77, 10.437, 20.979], [10.443, 9.468, 16.703], [8.457, 10.194, 17.128], [6.698, 5.352, 18.732], [8.52, 2.599, 22.081], [5.116, 0.405, 16.761], [4.763, 6.188, 16.452], [6.774, 1.305, 22.454], [10.31, 2.6, 18.218], [6.588, 5.106, 15.123], [1.426, 6.559, 18.311], [5.185, 0.291, 14.805], [3.209, 1.814, 13.053], [1.219, 8.608, 14.88], [4.902, 6.76, 13.733], [3.286, 4.165, 17.013], [1.919, 8.335, 17.501], [10.332, 4.156, 17.053], [9.456, 9.706, 14.937], [8.73, 4.966, 14.829], [-0.023, 10.32, 13.415], [2.64, 3.12, 15.47], [6.244, 3.585, 13.855], [2.573, 0.023, 11.128], [1.855, 3.359, 13.105]]}, "run_times": ["melt and quench of 2 cells with the learned potential PET-MAD, 64 runs (158 atoms): 2,810 to 4,881 s each on 4 vCPUs (AMD EPYC, Intel Xeon).", "r²SCAN relaxation, 128 runs (158 atoms): 86 to 916 s each on 16 vCPUs (AMD EPYC, Intel Xeon).", "HSE06 single point, 4 runs (158 atoms): 367 to 1,049 s each on 16 vCPUs (AMD EPYC, Intel Xeon)."]}